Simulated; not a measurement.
{"formula": "C8H8O14P2Sn4", "space_group": "P2_1/c", "property": "electric field gradients and quadrupole couplings", "method": {"name": "r²SCAN+rVV10", "program": "dft", "known_error": "In our tests on 74 crystals, 83 quadrupole couplings of various elements lay typically 10% from the measured ones, and within 25% four times in five, though small ones can be far off."}, "notes": ["The gradients are for atoms at rest. Vzz is the tensor's principal value of largest size. A coupling is the size of eQVzz/h, for the isotope's tabulated quadrupole moment Q (Stone, IAEA, INDC(NDS)-0833, 2021). A site's number counts its element's sites in the structure's order.", "Spin–orbit coupling is left out, which can move the gradients at and beside Sn. In our tests it moved some heavy elements' by next to nothing, and Bi's in Bi₂Se₃ by over half.", "Our tests had no ²H. Where water or a CH₃, NH₃ or NH₄ group turns, a measured coupling is an average, and can be far smaller.", "The remaining notes are on the crystal's structure and ground state.", "The gap in r²SCAN+rVV10 is typically 20 to 30% too narrow, by our tests."], "caution": "Some of these results are doubtful; see the notes after them.", "structure": {"cell": {"a": 4.753, "b": 22.906, "c": 8.036, "beta": 93.35}, "sites": [["Sn", "4e", 0.0107, 0.0879, 0.3557], ["Sn", "4e", 0.1652, 0.5887, 0.6833], ["H", "4e", 0.177, 0.2273, 0.021], ["H", "4e", 0.2233, 0.2304, 0.2393], ["H", "4e", 0.3098, 0.7345, 0.9921], ["H", "4e", 0.314, 0.7205, 0.7777], ["C", "4e", 0.3354, 0.2259, 0.1252], ["C", "4e", 0.4153, 0.5044, 0.4167], ["C", "4e", 0.4203, 0.1672, 0.5612], ["C", "4e", 0.4494, 0.7253, 0.8912], ["P", "4e", 0.4899, 0.1545, 0.1224], ["O", "4e", 0.1873, 0.1685, 0.4762], ["O", "4e", 0.2085, 0.5382, 0.4181], ["O", "4e", 0.264, 0.1082, 0.1519], ["O", "4e", 0.268, 0.653, 0.2436], ["O", "4e", 0.4099, 0.6478, 0.5554], ["O", "4e", 0.4522, 0.62, 0.9039], ["O", "4e", 0.4915, 0.0231, 0.7918]], "relaxed_in": "r²SCAN+rVV10", "starting_structure": "a measured one from the Crystallography Open Database"}, "values": {"sites": {"Sn1": {"Vzz_1e21_V_per_m2": -25.6, "asymmetry": 0.1}, "Sn2": {"Vzz_1e21_V_per_m2": -24.6, "asymmetry": 0.15}, "H1": {"Vzz_1e21_V_per_m2": 2.77, "asymmetry": 0.02, "isotope": "2H", "quadrupole_coupling_size_MHz": 0.191, "highest_NQR_line_MHz": 0.145}, "H2": {"Vzz_1e21_V_per_m2": 2.73, "asymmetry": 0.03, "isotope": "2H", "quadrupole_coupling_size_MHz": 0.189, "highest_NQR_line_MHz": 0.143}, "H3": {"Vzz_1e21_V_per_m2": 2.66, "asymmetry": 0.03, "isotope": "2H", "quadrupole_coupling_size_MHz": 0.184, "highest_NQR_line_MHz": 0.139}, "H4": {"Vzz_1e21_V_per_m2": 2.77, "asymmetry": 0.06, "isotope": "2H", "quadrupole_coupling_size_MHz": 0.192, "highest_NQR_line_MHz": 0.147}, "C1": {"Vzz_1e21_V_per_m2": 0.8, "asymmetry": 0.47}, "C2": {"Vzz_1e21_V_per_m2": 3.77, "asymmetry": 0.34}, "C3": {"Vzz_1e21_V_per_m2": 4.28, "asymmetry": 0.5}, "C4": {"Vzz_1e21_V_per_m2": 0.96, "asymmetry": 0.81}, "P": {"Vzz_1e21_V_per_m2": -2.86, "asymmetry": 0.17}, "O1": {"Vzz_1e21_V_per_m2": -10.5, "asymmetry": 0.86, "Vzz_axis": "at 81° to its shortest bond (to C)", "isotope": "17O", "quadrupole_coupling_size_MHz": 6.49, "highest_NQR_line_MHz": 1.76}, "O2": {"Vzz_1e21_V_per_m2": -10.4, "asymmetry": 0.68, "Vzz_axis": "at 87° to its shortest bond (to C)", "isotope": "17O", "quadrupole_coupling_size_MHz": 6.41, "highest_NQR_line_MHz": 1.79}, "O3": {"Vzz_1e21_V_per_m2": 9.39, "asymmetry": 0.3, "Vzz_axis": "at 13° to its shortest bond (to P)", "isotope": "17O", "quadrupole_coupling_size_MHz": 5.81, "highest_NQR_line_MHz": 1.71}, "O4": {"Vzz_1e21_V_per_m2": 9.52, "asymmetry": 0.38, "Vzz_axis": "at 15° to its shortest bond (to P)", "isotope": "17O", "quadrupole_coupling_size_MHz": 5.89, "highest_NQR_line_MHz": 1.72}, "O5": {"Vzz_1e21_V_per_m2": 9.82, "asymmetry": 0.26, "Vzz_axis": "at 13° to its shortest bond (to P)", "isotope": "17O", "quadrupole_coupling_size_MHz": 6.08, "highest_NQR_line_MHz": 1.8}, "O6": {"Vzz_1e21_V_per_m2": -11.8, "asymmetry": 0.8, "Vzz_axis": "at 85° to its shortest bond (to C)", "isotope": "17O", "quadrupole_coupling_size_MHz": 7.33, "highest_NQR_line_MHz": 2.0}, "O7": {"Vzz_1e21_V_per_m2": -10.5, "asymmetry": 0.78, "Vzz_axis": "at 81° to its shortest bond (to C)", "isotope": "17O", "quadrupole_coupling_size_MHz": 6.5, "highest_NQR_line_MHz": 1.78}}}, "ground_state": {"method": "r²SCAN+rVV10", "program": "dft", "energy_above_hull_meV_per_atom": 174, "magnetic_order": "none"}, "notes_on_the_results": {"notes": ["By Löwdin's projections, O1's p orbital along the axis of Vzz holds 1.78 electrons, and the two across it 1.52 each on average; O6's p orbital along the axis of Vzz holds 1.81 electrons, and the two across it 1.51 each on average; O7's p orbital along the axis of Vzz holds 1.77 electrons, and the two across it 1.50 each on average. These counts move charge from anions to cations, so they compare only between sites with like neighbours, and to about 0.03 electron. In our tests such counts followed large changes of a gradient, but not always those of about 10%.", "Where the asymmetry is near 1, Vzz's sign and axis say little."]}, "run_times": {"this_property": ["r²SCAN+rVV10 single point with electric field gradients (72 atoms, 48 k-points): 46 s on 16 vCPUs (AMD EPYC).", "r²SCAN+rVV10 single point (72 atoms, 48 k-points): 88 s on 16 vCPUs (AMD EPYC).", "Together these used 36 vCPU-minutes."]}}